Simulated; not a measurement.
{"property": "capture of carriers at a defect's level", "host": "monoclinic HfO₂", "formula": "HfO2", "space_group": "P2_1/c", "defect": "La on a site of Hf next to S on a site of O", "symbol": "La_Hf–S_O", "level": "(+2/+1)", "lies_on": "site 2 of O's 2 kinds (3 Hf at a mean 2.08 Å in the crystal)", "series": ["Capture at the levels of La_Hf–S_O in monoclinic HfO₂", "Capture at the (+2/+1) level of La_Hf in monoclinic HfO₂, alone and with a neighbouring defect", "Capture at the (+2/+1) level of S_O in monoclinic HfO₂, alone and with a neighbouring defect"], "method": "Every value is calculated by DFT, and not measured, in our plane-wave PAW DFT code. Each is under its method's name: the screened hybrid HSE06; DD-r²SCAN, which is r²SCAN with a share of 1/ε∞ = 0.22 of unscreened exact exchange; the middle-range hybrid HISS; or plain r²SCAN, whose gap is too narrow. The cell has 144 sites, on r²SCAN's lattice, with one mean-value k-point and smooth cutoffs centred on 510 eV (HSE06 and HISS) and 540 eV (DD-r²SCAN and r²SCAN). Each charge's start came from a search of many sites, shapes and spins in r²SCAN and HSE06, on an earlier build. HSE06 relaxed those starts. To find two states that a downhill path joins, one charge's structure is then given the other charge and relaxed. Each method relaxed both states at those spins, and followed each along the line through the minima, with closed shells kept unpolarised. Lower electronic states were searched for at both minima's structures, and not at the other points. The points take a looser SCF tolerance than the default, which moved a test's energy by under 0.2 meV. Where the carrier leaves its orbital on the defect, the difference of the two curves is extended as a straight line. Levels have Kumagai and Oba's correction (Phys. Rev. B 89, 195205), and count from that method's own band edges. The ions beyond the cell are added, as a second vibration that a point charge displaces, to the relaxation energies, Huang–Rhys factors, light, barriers and cross-sections. Cross-sections follow Alkauskas, Yan and Van de Walle (Phys. Rev. B 90, 075202), on each method's anharmonic curves. All take HSE06's electron–phonon coupling with the bands within 26 meV of the edge, uncorrected for the cell's charge, and a point charge's Sommerfeld factor at HSE06's harmonic mean mass. That analysis is by our own code. There is no spin–orbit coupling, dispersion term, vibrational entropy or narrowing of the gap by vibrations.", "lab_check": {"result": "This kind missed most of the marks that were set before it was compared with measurements. Only its levels passed. The figures are HSE06's, mostly for Si, Ge and GaN, and no gate oxide or silicon nitride was checked.", "levels": "Passed in HSE06 and DD-r²SCAN, and missed in the other two. 55 of 57 were found, and missed by 0.13 eV on average (10% of the gap), and by up to 0.67. DD-r²SCAN's missed by 0.13, HISS's by 0.18 and r²SCAN's by 0.28. Differences within a host missed by 0.14 eV, which is 90% of their mean size, though those over 0.2 eV had the right sign in 93% of pairs. The only three in oxides (Ga₂O₃ and ZnO) were all about 0.4 eV too shallow (34 to 71% of their depth). HSE06's gaps of GaN and AlN are 8% too narrow, and the other hybrids' 5 to 16% too wide. Oxides' gaps may be further off.", "relaxation_energies": "Missed. 20 were too large by 0.17 eV on average (53% of the measured mean), as an offset and not a factor, and the other hybrids' were larger still. In GaN about 0.07 eV of that comes from how the measured ones are defined. Changes within a host were good to 28%, and those over 0.1 eV had the right sign in 96% of pairs. Ten phonon energies were 37% too low, largely as they leave out the ions beyond the cell.", "light": "Missed. All 16 energies were too low, by 0.45 eV on average (17%; DD-r²SCAN's missed by 12% and HISS's by 11%) and by up to 1.3 in ZnO, though changes over 0.2 eV within a host all had the right sign. Ten widths in GaN were within 11% on average, but their order was unreliable.", "cross_sections": "Missed badly. 30 of 44 got a value. The 16 that release under three times their relaxation energy were off by a median factor of 10, and by up to 10⁵. The other 14 were off by a median factor of about 6,000, and by up to 10¹⁰ or more, nearly all too low, as were all 7 at attractive centres.", "barriers": "Missed. The cross-sections' own had a value for only 11, which missed by 0.02 eV on average, or as much as their size. Of the 16 classical barriers on the curves, 8 were under 0.1 eV, and the rest were 0.12 to 2.3 eV. So a high barrier or a small cross-section here doesn't show that the real capture is slow."}, "known_error": "A random sample, of 69 levels of 25 defects, was repeated in HSE06 in a cell about twice as large, at one k-point. In gaps over 2 eV the levels moved by 0.3% of the gap on average, the relaxation energies by 1.5% of their mean and the barriers by 5% of theirs. In narrower gaps those were 1.3%, 7% and 27%, the last mostly in a few cases. Cross-sections typically moved under twofold, but at worst by over 10⁵ (in Ge). By the later, fuller set of those repeats, about one in nine distances between the minima, and one in seven Huang–Rhys factors, moved by 10% or more. Searching 26 crossings in all coordinates changed their barriers by about 20% of their mean, and lowered 5 by over 0.1 eV. In a small cell, VASP's HSE06 repeated 172 sums of the two relaxation energies to 0.3% of their mean in the wider gaps, and to 0.5% in the narrower. In one more it ended in another electronic state, and was 55% higher. A barrier that rests on an extended curve is rough. Searching 61 defects again, with three times the random moves, found a lower state at 7 of their 183 stable charges (4%).", "definitions": "Q is the mass-weighted distance along the straight line from the higher charge's minimum (x = 0) to the lower's (x = 1). A charge's relaxation energy is its energy at the other's structure above its own minimum. Its phonon energy is from the cell's curvature along Q about that minimum, and its Huang–Rhys factor counts the phonons in its relaxation. A barrier on the curves is the least classical energy at which the two states meet, with the carrier at its band's edge. Tunnelling or a crossing off the line can make a real activation energy far lower, and a repulsive centre's field adds to it. Marcus's is (released − λ)²/4λ, for the mean relaxation energy λ, where the two are within twofold. A capture is inverted if it releases more than the final charge's relaxation energy. Light's energies are vertical ones, between the level and that band's edge. They're given where they lie in the gap and both charges keep the carrier on the defect, and don't show that it glows. A width is at half height, for a Gaussian. It takes one vibration along the line for all those in the cell, and so is narrower than they would give wherever soft and stiff ones both take part. A cross-section is for direct capture by many phonons alone, into one final structure, and is the coefficient over √(3kT/m), with the density-of-states mass. It leaves out capture through excited or hydrogen-like states, other vibrations, Auger capture and light, so a real one can be far larger. The carrier is taken to be in its band, though many oxides trap holes by themselves. A host's atom between the sites, with an empty site beside it, has sometimes just swung aside by about 1 Å, with its bonds whole. A small v is a vacancy.", "notes_with_values_in_HSE06_unless_they_name_another_method": ["In this host HSE06 traps a hole with no defect, about 0.11 eV from its band's edge. So a defect binds one only by as much as its level is deeper than that.", "Some of these results are doubtful; see the notes after them."], "band_gap_eV": {"HSE06": 5.72, "DD-r²SCAN": 6.58, "HISS": 6.58, "r²SCAN": 4.59}, "level_above_valence_band_eV": {"HSE06": 1.18, "DD-r²SCAN": 1.6, "HISS": 1.62, "r²SCAN": 0.53}, "distance_between_the_minima_u½Å": {"HSE06": 5.38, "DD-r²SCAN": 5.51, "HISS": 5.72, "r²SCAN": 5.65}, "longest_move_of_an_atom_Å": {"HSE06": 0.43, "DD-r²SCAN": 0.44, "HISS": 0.47, "r²SCAN": 0.45}, "part_of_each_relaxation_energy_from_ions_beyond_the_cell_eV": 0.28, "states": [{"charge": 2, "net_spin_μB": 1, "structure_in_HSE06": "One La lies on a 7-fold site of Hf, with 6 O at 2.24 to 2.44 Å and 1 S at 3.22 Å. One S lies between the sites, with 2 O at 1.68 to 1.99 Å, 3 Hf at 2.52 to 2.86 Å and 1 La at 3.22 Å. A 3-fold site of O is empty, 2.21 Å from the La and 1.46 Å from the S. Those two atoms are 3.22 Å apart.", "relaxation_is_a_rough_one_from_an_extended_curve_in": "r²SCAN", "relaxation_energy_eV": {"HSE06": 1.24, "DD-r²SCAN": 1.31, "HISS": 1.42, "r²SCAN": 1.02}, "phonon_energy_meV": {"HSE06": 38, "DD-r²SCAN": 39, "HISS": 43, "r²SCAN": 37}, "Huang_Rhys_factor": {"HSE06": 28.0, "DD-r²SCAN": 29.0, "HISS": 30.0, "r²SCAN": 24.0}}, {"charge": 1, "net_spin_μB": 0, "structure_in_HSE06": "One La lies on a 7-fold site of Hf, with 6 O at 2.23 to 2.42 Å and 1 S at 3.24 Å. One S lies between the sites, with 1 O at 1.69 Å and 3 Hf at 2.51 to 2.63 Å. A 3-fold site of O is empty, 2.19 Å from the La and 1.31 Å from the S. Those two atoms are 3.24 Å apart.", "relaxation_energy_eV": {"HSE06": 1.31, "DD-r²SCAN": 1.42, "HISS": 1.49, "r²SCAN": 1.05}, "phonon_energy_meV": {"HSE06": 27, "DD-r²SCAN": 28, "HISS": 29, "r²SCAN": 26}, "Huang_Rhys_factor": {"HSE06": 41.0, "DD-r²SCAN": 44.0, "HISS": 44.0, "r²SCAN": 32.0}}], "electron_capture": {"reaction": "La_Hf–S_O(+2) + e⁻ → La_Hf–S_O(+1)", "centre": "attractive", "energy_released_eV": {"HSE06": 4.54, "DD-r²SCAN": 4.98, "HISS": 4.96, "r²SCAN": 4.05}, "barrier_on_the_curves_eV": {"HSE06": "over 2.5", "DD-r²SCAN": "over 2.5", "HISS": "over 2.5", "r²SCAN": "over 2.5"}, "Marcus's_barrier_eV": {"HSE06": 2.09, "DD-r²SCAN": 2.39, "HISS": 2.11, "r²SCAN": 2.2}, "emitted_light_eV": {"HSE06": 3.23, "DD-r²SCAN": 3.55, "HISS": 3.47, "r²SCAN": 3.01}, "its_width_at_0_K_eV": {"HSE06": 0.41, "DD-r²SCAN": 0.41, "HISS": 0.41, "r²SCAN": 0.4}, "absorbed_light_that_frees_the_carrier_eV": {"DD-r²SCAN": 6.29, "HISS": 6.38}, "doubts_on_the_cross_section": "In HSE06 the capture releases over three times its relaxation energy, where one vibration gives far too little, and other routes usually take over. An attractive centre often captures much faster through its hydrogen-like states.", "direct_multiphonon_cross_section_at_300_K_cm²": {"HSE06": "under 1e-24", "DD-r²SCAN": "under 1e-24", "HISS": "under 1e-24", "r²SCAN": "under 1e-24"}, "in_HSE06": {"coupling_eV_per_u½Å": 0.012, "coupling_taken_at": "La_Hf–S_O(+1)", "Sommerfeld_factor_at_300_K": 21.0}}, "hole_capture": {"reaction": "La_Hf–S_O(+1) + h⁺ → La_Hf–S_O(+2)", "centre": "repulsive", "energy_released_eV": {"HSE06": 1.18, "DD-r²SCAN": 1.6, "HISS": 1.62, "r²SCAN": 0.53}, "barrier_rests_on_an_extended_curve_in": "DD-r²SCAN, HISS and r²SCAN", "barrier_on_the_curves_eV": {"HSE06": 0.0, "DD-r²SCAN": 0.04, "HISS": 0.02}, "Marcus's_barrier_eV": {"HSE06": 0.0, "DD-r²SCAN": 0.01, "HISS": 0.0, "r²SCAN": 0.06}, "emitted_light_eV": {"DD-r²SCAN": 0.29, "HISS": 0.2}, "absorbed_light_that_frees_the_carrier_eV": {"HSE06": 2.49, "DD-r²SCAN": 3.03, "HISS": 3.11, "r²SCAN": 1.58}, "direct_multiphonon_cross_section_at_300_K_cm²": {"HSE06": 4.9e-18, "DD-r²SCAN": 1.9e-18, "HISS": 3.2e-18, "r²SCAN": 1.2e-19}, "its_range_among_the_hybrids_in_decades": 0.4, "in_HSE06": {"coupling_eV_per_u½Å": 0.005, "coupling_taken_at": "La_Hf–S_O(+2)", "Sommerfeld_factor_at_300_K": 0.0014, "coefficient_at_300_K_cm³_per_s": 3.2e-11, "cross_section_cm²": {"150 K": 7.6e-19, "450 K": 1e-17}, "its_activation_energy_near_300_K_eV": 0.06}}, "agreement_between_methods": {"the_level_lies": {"in the gap's lower half": "HSE06, DD-r²SCAN, HISS and r²SCAN"}, "the_lower_barrier_on_the_curves_is": {"the hole's": "HSE06, DD-r²SCAN, HISS and r²SCAN"}, "the_electron's_capture_is": {"inverted": "HSE06, DD-r²SCAN, HISS and r²SCAN"}, "the_hole's_capture_is": {"not inverted": "HSE06 and r²SCAN", "inverted": "DD-r²SCAN and HISS"}, "range_of_λ_among_the_hybrids_as_percent_of_its_mean": 13}, "atoms_in_HSE06": {"orbital_that_takes_the_carrier": "By Löwdin's projections at x = 0.5 and one k-point, which can make like atoms differ, it has 38% on S1 (mostly p), 25% on O1 (mostly p) and 9% on O2 (mostly p), and 2% on the half of the atoms that is furthest from the defect.", "bonds_and_near_distances_that_change_most_Å_from_+2_to_+1": ["O1–S1 1.681 → 2.484", "Hf1–S1 2.861 → 2.514", "O2–S1 1.989 → 1.691", "Hf4–S1 3.315 → 3.599", "Hf3–S1 3.260 → 3.511", "Hf5–S1 3.522 → 3.298"], "columns": "atom | place at x = 0, in Å from the defect's middle | move to x = 1, in Å | moments at x = 0 and 1, in μB | Bader charges likewise", "nearest_atoms": ["La1 | -0.41 -0.25 -1.71 | -0.03 0.03 0.02 | 0.02 0.00 | 2.18 2.17", "S1 | 0.16 -0.28 1.46 | -0.09 0.42 0.03 | 0.42 0.00 | 0.30 -0.11", "O1 | 0.65 -1.87 1.20 | 0.25 -0.31 -0.06 | 0.15 0.00 | -1.24 -1.34", "O2 | -0.08 1.26 2.69 | 0.01 0.04 0.01 | 0.17 0.00 | -1.21 -1.25", "O3 | 0.70 1.58 -2.34 | -0.01 0.01 0.01 | 0.00 0.00 | -1.35 -1.35", "O4 | 1.53 -1.24 -1.17 | 0.00 0.06 -0.07 | 0.00 0.00 | -1.35 -1.36", "O5 | -1.27 -1.71 -3.19 | 0.01 0.00 0.01 | 0.00 0.00 | -1.39 -1.39", "Hf1 | -1.10 2.24 1.00 | -0.03 0.03 -0.06 | 0.03 0.00 | 2.72 2.67", "O6 | -2.01 1.10 -0.52 | -0.09 0.03 -0.04 | 0.01 0.00 | -1.41 -1.41", "O7 | -1.70 -1.81 -0.38 | 0.02 0.03 0.02 | 0.00 0.00 | -1.39 -1.40", "O8 | -1.69 0.99 -3.37 | 0.00 -0.01 -0.01 | 0.00 0.00 | -1.40 -1.40", "Hf2 | 2.47 -0.56 0.48 | -0.15 -0.10 0.09 | 0.01 0.00 | 2.66 2.67", "O9 | 0.32 -1.26 3.85 | 0.01 0.01 0.01 | 0.06 0.00 | -1.33 -1.35", "O10 | 0.80 3.00 1.12 | -0.01 0.06 0.03 | 0.01 0.00 | -1.37 -1.37", "Hf3 | -1.08 -3.25 0.96 | 0.16 0.06 0.01 | 0.01 0.00 | 2.75 2.77", "Hf4 | 1.55 -2.75 3.18 | -0.02 0.03 -0.07 | 0.01 0.00 | 2.78 2.77", "Hf5 | 1.61 2.48 3.10 | 0.04 0.05 0.02 | 0.01 0.00 | 2.77 2.76"]}, "curves_in_HSE06": {"columns": "x | Q in u½Å | the cell's energy in eV above its own minimum, of La_Hf–S_O(+2) | of La_Hf–S_O(+1). Brackets mark a point that the curve leaves out, as one charge's electrons are changing their state there or before it, and a dash one that wasn't obtained.", "points": ["-0.47 | -2.51 | 2.665 | 4.707", "-0.39 | -2.10 | 1.578 | 3.430", "-0.27 | -1.46 | 0.582 | 2.155", "0.00 | 0.00 | 0.000 | 1.027", "0.25 | 1.34 | 0.164 | 0.708", "0.50 | 2.69 | 0.392 | 0.427", "0.75 | 4.03 | 0.616 | 0.136", "1.00 | 5.38 | 0.954 | 0.000", "1.27 | 6.82 | (1.500) | 0.207", "1.45 | 7.79 | (1.946) | 0.618", "1.66 | 8.92 | – | 1.416", "1.87 | 10.06 | – | 2.617"]}, "host_crystal": {"primitive_cell_Å": ["5.1136 0.0000 -0.0068", "0.0000 5.1816 0.0000", "-0.8647 0.0000 5.2237"], "supercell_matrix": [[-1, 2, -1], [1, 2, 1], [2, -1, -1]], "nearest_image_Å": 12.4, "means_over_directions_in_r²SCAN": {"optical_permittivity": 4.55, "static_permittivity": 17.6, "mean_longitudinal_optical_phonon_meV": 83}, "masses_of_one_band_and_valley_in_HSE06": {"electron": {"density_of_states": 1.6, "harmonic_mean": 1.3}, "hole": {"density_of_states": 3.1, "harmonic_mean": 2.7}}}, "notes_on_the_results": {"notes_with_values_in_HSE06_unless_they_name_another_method": ["This La_Hf–S_O(+2) lies 0.03 eV above the lowest that was found at that charge. The level between the two charges' lowest states is at 1.21 eV from the valence band's edge.", "In La_Hf–S_O(+2), S has left its site.", "La_Hf–S_O(+2) is never the lowest charge (a negative U), by at least 0.50 eV: +3 and +1 are equal at 1.72 eV from the valence band's edge.", "In La_Hf–S_O(+1), S has left its site.", "When the lowest La_Hf–S_O(+2) was given an electron, it relaxed to a state 0.21 eV above the lowest La_Hf–S_O(+1)."]}, "run_times": ["HSE06 relaxation and search for lower electronic states in our DFT code, 4 runs (144 atoms): 32 to 48 s each on one H100.", "HSE06 in our DFT code: both charges' relaxations, the points of both curves, and the searches for lower electronic states (144 atoms): 240 s on one H100.", "HSE06 relaxation of the perfect supercell, and band edges in the primitive cell, in our DFT code (144 atoms): 19 s on one H200.", "HSE06 electron–phonon couplings with the band edges in our DFT code (144 atoms): 162 s on one H100.", "DD-r²SCAN in our DFT code: both charges' relaxations, the points of both curves, and the searches for lower electronic states (144 atoms): 282 s on one H100.", "DD-r²SCAN relaxation of the perfect supercell, and band edges in the primitive cell, in our DFT code (144 atoms): 17 s on one H200.", "HISS in our DFT code: both charges' relaxations, the points of both curves, and the searches for lower electronic states (144 atoms): 392 s on one H100.", "HISS relaxation of the perfect supercell, and band edges in the primitive cell, in our DFT code (144 atoms): 49 s on one H200.", "r²SCAN in our DFT code: both charges' relaxations, the points of both curves, and the searches for lower electronic states (144 atoms): 1,059 s on 32 vCPUs (Intel Xeon 6975P-C).", "r²SCAN relaxation of the perfect supercell, and band edges in the primitive cell, in our DFT code (144 atoms): 20 s on 32 vCPUs (AMD EPYC)."]}